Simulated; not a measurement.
{"formula": "MgRh4", "space_group": "I4/m", "property": "surface energy and work function", "of": {"face": "(1 2 1)", "termination": "MgRh4, with MgRh4 at 2.21 Å beneath it as cut"}, "method": {"name": "r²SCAN on a slab", "program": "dft", "known_error": "In our r²SCAN tests, work functions were 0.2 eV too low on average and up to 0.7 (37 faces of 16 crystals), and five elements' mean surface energies within 21% of measurement; compounds' are untested."}, "notes": ["The surface stress is rough: in our test on one face of a metal, it went from 0.8 to 1.9 N/m with the mesh and the thickness.", "The cut breaks 28.2 Rh–Rh (2.64 to 2.77 Å) and 18.8 Mg–Rh (2.70 to 2.74 Å) bonds per nm², for the two new faces together.", "The slab is bare and stoichiometric. A learned potential (PET-OMat) chose its cut and starting positions, from which r²SCAN relaxed it. A reconstruction may have been missed, and no other thickness was tried."], "values": {"surface_energy_J_per_m2": 1.84, "work_function_eV": 4.62, "tensile_surface_stress_averaged_over_directions_N_per_m": 2.5, "outer_atoms_move_out_from_slab_middle_A": {"Rh": -0.1, "Mg": 0.29}}, "structure": {"cell": {"a": 6.07, "c": 3.832}, "sites": [["Mg", "2a", 0, 0, 0], ["Rh", "8h", 0.1933, 0.4003, 0]], "relaxed_in": "r²SCAN", "starting_structure": "a calculated one from the Alexandria database", "slab": {"atoms": 30, "thickness_A": 13.3, "surface_cell": {"a": 4.7, "b": 7.17, "gamma": 70.9}}}, "ground_state": {"method": "r²SCAN", "program": "dft", "energy_above_hull_meV_per_atom": 50, "magnetic_order": "none"}, "run_times": {"this_property": ["The learned potential PET-OMat, first guess at the structure, which DFT may not use (5 atoms): 7 s on 4 vCPUs (Intel Xeon).", "The learned potential PET-OMat, screening and relaxations of candidate slabs, 3 runs (at most 112 atoms): from 20 s (1 face) to 78 s (15 faces) on 16 vCPUs (Intel Xeon), summing to 2.0 min.", "r²SCAN relaxation in a fixed cell, 5 runs (cell with vacuum): from 33 s (30 atoms, 48 k-points, 5 steps) to 2.0 min (50 atoms, 32 k-points, 6 steps) on 16 vCPUs, summing to 5.1 min.", "r²SCAN single point, 8 runs: from 35 s (5 atoms, 3,600 k-points) to 2.4 min (50 atoms, 72 k-points, cell with vacuum) on 16 vCPUs (Intel Xeon), summing to 10 min.", "r²SCAN single point, 2 runs (5 atoms, 2,880 k-points): 49 to 50 s each on 4 vCPUs (Intel Xeon).", "Together these used 4.7 vCPU-hours.", "These runs were for 5 cuts of its faces together."]}}